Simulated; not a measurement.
{"formula": "BaRh3Ga2", "space_group": "P6/mmm", "property": "electron–phonon coupling and superconductivity", "method": {"name": "Harmonic phonons and their coupling to the electrons by linear response in r²SCAN, without spin–orbit coupling, and then the isotropic Eliashberg equations, with an assumed μ* of 0.13, the conventional value (arXiv:cond-mat/9604124), which we take at the phonons' root mean square energy", "program": "dft", "known_error": "In our tests on 39 superconductors it gave 0.3 to 5.5 times the measured transition temperature, and typically 1.3 times, on 20 its λ was typically 1.5 times the value inferred from experiment, and a few metals that hardly superconduct, or don't, got transitions of up to 12 K."}, "notes": ["The mesh of phonons stands for a supercell 11 Å wide. The electrons' smearing of 0.4 eV, with which the phonons were calculated, can hide a weak charge-density wave. For the sums over the Fermi surface, the phonons and their coupling were interpolated onto a much denser mesh.", "A transition temperature of zero means that none was found down to 0.1 K.", "Our own script gets the gap at 0 K, which is Δ and not 2Δ, from the isotropic transition by Mitrović's fit, the coherence length from that gap, and the penetration depth from λ and the plasma energy, as means over directions for a crystal without defects."], "caution": "Some of these results are doubtful; see the notes after them.", "structure": {"cell": {"a": 5.811, "c": 3.755}, "sites": [["Ba", "1a", 0, 0, 0], ["Rh", "3g", 0.5, 0, 0.5], ["Ga", "2c", "1/3", "2/3", 0]], "relaxed_in": "r²SCAN", "starting_structure": "a calculated one from the Alexandria database"}, "values": {"electron_phonon_coupling_lambda": 0.36, "lambda_by_the_element_that_moves": {"Ba": 0.07, "Rh": 0.22, "Ga": 0.08}, "three_lowest_branches_share_of_lambda_percent": 28, "most_strongly_coupled_share_of_the_zone_that_gives_half_of_lambda_percent": 41, "superconducting_temperature_K": 0.1, "superconducting_temperature_at_other_mu_star_K": {"0.10": 0.3, "0.16": 0}, "superconducting_temperature_anisotropic_K": 0.34, "superconducting_temperature_by_mcmillans_formula_K": 0.12, "superconducting_temperature_by_allen_and_dynes_formula_K": 0.12, "superconducting_gap_meV": 0.016, "london_penetration_depth_nm": 44, "coherence_length_nm": 6900, "sommerfeld_coefficient_with_phonon_enhancement_mJ_per_K2_per_mol_of_formula_units": 7.6, "states_of_both_spins_at_fermi_level_per_eV_per_atom": 0.39, "plasma_energy_eV": 5.2, "root_mean_square_fermi_speed_1e6_m_per_s": 0.7, "coupling_weighted_logarithmic_mean_phonon_energy_meV": 12, "coupling_weighted_root_mean_square_phonon_energy_meV": 14, "lambda_times_mean_square_phonon_energy_meV2": 77, "phonon_energy_below_which_half_of_lambda_lies_meV": 11, "highest_phonon_energy_meV": 35}, "ground_state": {"method": "r²SCAN", "program": "dft", "energy_above_hull_meV_per_atom": 0, "magnetic_order": "none"}, "notes_on_the_results": {"notes": ["The anisotropic transition temperature is from equations that let the gap vary over the Fermi surface, and follow the density of states away from the Fermi level. At a quarter of that temperature, the middle 90% of the states at the Fermi level have gaps of 0.012 to 0.065 meV, a spread of 159% of their mean. With a transition under 1 K, that spread is unsure, and isn't among the values.", "With an eighth of the points on the mesh for the Fermi surface, λ comes out 1% higher, and the transition within 0.1 K. The full mesh's density of states is within 3% of the converged one. The phonons' own mesh wasn't refined. At q = (0, 0, 0.5) and q = (0.5, 0, 0.5) in the reciprocal axes of the cell that is given, where a distortion would double the primitive cell, the phonons are merely interpolated, so an instability there could be missed.", "A run warned that the anisotropic equations gave gaps of both signs. An assumed μ* can then stand for too little repulsion, so their transition temperature may be too high."]}, "run_times": {"this_property": ["r²SCAN single point, 2 runs (6 atoms): 5 s (96 k-points) and 10 s (1,053 k-points) on 4 vCPUs (Intel Xeon).", "r²SCAN relaxation (6 atoms, 490 k-points, 4 steps): 19 s on 4 vCPUs (Intel Xeon).", "r²SCAN relaxation (6 atoms, 1,053 k-points, 4 steps): 11 s on 16 vCPUs (Intel Xeon).", "r²SCAN DFPT electron–phonon coupling with its ground state, Boltzmann resistivity and Eliashberg equations (6 atoms, 324 k-points, 12-point q-mesh, 6,144-point fine k- and q-mesh): 17 min on 16 vCPUs (Intel Xeon).", "Together these used 4.6 vCPU-hours."]}}